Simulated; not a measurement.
{"formula": "KAcSn2Cl8", "space_group": "P-1", "property": "orbital make-up of the electronic states", "method": {"name": "r²SCAN+rVV10, with Löwdin's projections of the states", "program": "our DFT code", "known_error": "In our tests on 61 crystals, our DFT code and VASP agreed within 0.05 eV on a centre and 1 point on a share nine times in ten, but another choice of orbitals often changes a share by 10 to 60% of itself, and typically moves a centre by 0.1 eV, or by 0.3 for an early metal's d and 0.7 for a metal's p."}, "notes": ["Our DFT code projects the states on free atoms' orbitals, made orthogonal by Löwdin's method, and our own script averages over energy, so counts and shares are approximate.", "A shell's centre is the mean energy of the middle 80% of its filled states, over all its element's atoms, and its marks are the means around their 10% and 90% points. Its count includes its share of the bonds, so a formally empty shell has one too.", "Energies are from the valence-band top, and states are counted down to −12 eV, or −17 for K 3p, Ac 6d, Sn 5s, Sn 5p and Cl 3p. A shell may have gaps between its marks, so its centre is a mean and needn't be a level. Weight in a distant band can pull a mark far out, and the centre too.", "The shares of the highest filled and the lowest empty state are means over any states that are degenerate with them. Those within 0.3 eV can differ, since a flatter band nearby can outweigh that state.", "The rest of the states lies in shells that aren't named, such as most elements' outer s, or in no orbital, as between the atoms. Most metals' empty p shells aren't projected on, so their neighbours' counts and shares take in part of that weight.", "The d shell of Ac is wide enough to take in part of the neighbours' states, so its weight in the filled states can be too high.", "The f shell of Ac is empty in the free atom, so its count is mixed in from other states, and its weight in the filled states depends much on the projection.", "These states are calculated without spin–orbit coupling, which would split Sn 5p.", "The remaining notes are on the crystal's structure and ground state.", "The gap of a halide in r²SCAN+rVV10 is typically 25 to 35% too narrow, by our tests."], "structure": {"cell": {"a": 6.016, "b": 6.854, "c": 9.271, "alpha": 87.05, "beta": 84.28, "gamma": 89.86}, "sites": [["K", "1a", 0, 0, 0], ["Ac", "1b", 0, 0, 0.5], ["Sn", "2i", 0.5307, 0.5009, 0.2377], ["Cl", "2i", 0.2276, 0.8107, 0.256], ["Cl", "2i", 0.2839, 0.8797, 0.7206], ["Cl", "2i", 0.2583, 0.3617, 0.4642], ["Cl", "2i", 0.2688, 0.355, 0.075]], "relaxed_in": "r²SCAN+rVV10", "starting_structure": "a calculated one from the Alexandria database"}, "values": {"filled_shells": {"K 3p": {"electrons_per_atom": 6.0, "centre_eV": -11.96, "lower_mark_eV": -12.0, "upper_mark_eV": -11.9}, "Ac 6d": {"electrons_per_atom": 1.5, "centre_eV": null, "lower_mark_eV": null, "upper_mark_eV": -1.5}, "Ac 5f": {"electrons_per_atom": 0.4, "centre_eV": -1.96, "lower_mark_eV": -3.3, "upper_mark_eV": -1.0}, "Sn 5s": {"electrons_per_atom": 1.9, "centre_eV": -4.06, "lower_mark_eV": -7.3, "upper_mark_eV": -0.1}, "Sn 5p": {"electrons_per_atom": 1.4, "centre_eV": null, "lower_mark_eV": null, "upper_mark_eV": -0.8}, "Cl 3p": {"electrons_per_atom": 5.5, "centre_eV": -2.06, "lower_mark_eV": -3.6, "upper_mark_eV": -1.0}}, "shares_within_0.3_eV_of_the_valence_band_top_percent": {"Cl 3p": 57, "Sn 5s": 31, "Sn 5p": 8, "Ac 6d": 1, "Ac 5f": 1, "the rest": 2}, "shares_within_0.3_eV_of_the_conduction_band_bottom_percent": {"Sn 5p": 58, "Ac 6d": 18, "Cl 3p": 8, "Sn 5s": 2, "Ac 5f": 1, "the rest": 14}, "shares_of_the_highest_filled_state_percent": {"Cl 3p": 60, "Sn 5s": 30, "Sn 5p": 7, "Ac 5f": 1, "the rest": 1}, "shares_of_the_lowest_empty_state_percent": {"Sn 5p": 57, "Ac 6d": 21, "Cl 3p": 6, "Sn 5s": 2, "the rest": 15}}, "ground_state": {"method": "r²SCAN+rVV10", "program": "our DFT code", "energy_above_hull_meV_per_atom": 96, "magnetic_order": "none"}, "notes_on_the_results": {"notes": ["Part of Ac 6d lies far down, among the s bands, which pull its lower mark down to −14.4 eV, and can pull its centre too, which comes out at −4.91 eV, so neither is given as a value.", "Part of Sn 5p lies far down, among the s bands, which pull its lower mark down to −14.5 eV, and can pull its centre too, which comes out at −4.27 eV, so neither is given as a value.", "The highest energy at which K 3p holds most of the states is −11.90 eV, and the next band begins 5.70 eV above that."]}, "run_times": {"this_property": ["Our DFT code, r²SCAN+rVV10 single point with density of states (12 atoms, 60 k-points, 480-point k-mesh for the density of states): 49 s on 16 vCPUs (Intel Xeon)."]}}